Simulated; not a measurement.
{"material": "amorphous Ge₁₇As₇Se₇₆", "family": "infrared chalcogenide glasses", "design": {"base": "Se", "second": "As", "second_percent": 7, "third": "Ge", "third_percent": 17, "fourth": null, "fourth_percent": 0}, "nominal_atomic_percent": {"As": 7.0, "Ge": 17.0, "Se": 76.0}, "method": "One cell of this glass, which learned potentials quenched from the melt and DFT then relaxed. One cell's values scatter about the glass's. The melts were cooled under a load, which was chosen to bring six trial glasses near their measured densities. So fast a quench leaves more disorder than a real glass has, and the composition may really crystallise or unmix. VASP then calculated the cells in r²SCAN+rVV10 at one k-point, without spin. A cell counts as relaxed if no force is over 0.15 eV/Å. A learned potential proposes how the ions follow a strain or a field, and directions in which it slides are pinned. That can leave one cell's modulus a fifth too high. The moduli are Voigt's averages, an upper bound. Neighbours are counted within 0.4 Å of the sum of their covalent radii but not across four-membered rings, and their means are over the atoms. The mean bond length averages each kind of bond's median. The formation energy is from the elements' crystals and molecules, whose runs had their own cutoff and k-meshes, with no correction. The electrons' responses are plain r²SCAN's. The spectrum is of independent electrons on a finer mesh, with the empty bands raised by HSE06's shift. Tauc's line is fitted where α is 100,000 to 400,000 per cm. The index is at 1550 nm, from that spectrum alone. The index leaves out the defects' absorption, below the Tauc gap or under 0.25 eV in r²SCAN. A nearly gapless cell's index can be a fifth from the others'.", "check_against_measurements": {"summary": "Against measurements on chalcogenide films and glasses, this method's mean error, and its root-mean-square error in a change, were: density 3% low and 4% (32 cases, and 1 with no value); Young's modulus 14% low and 20% (32 cases); index 7% high and 11% (18 cases); dielectric constant κ 4% high and 24% (8 cases, and 2 with no value); Tauc gap 22% low and 29% (27 cases). Over amorphous materials of all sorts, they were 1% high and 2% for 50 bond lengths, and 1% high and 13% for 53 coordination numbers. Between like materials the Tauc gap did no better than predicting no change. There were too few cases to judge dielectric constant κ. No formation energy or thermal conductivity was compared.", "properties": {"density": {"bar": "met", "least_change_taken_as_resolved": "10%"}, "Young's modulus": {"bar": "missed, with an error in a change of 20%, against a bar of 13% and 44% for predicting no change", "least_change_taken_as_resolved": "22%"}, "refractive index": {"bar": "missed, with an error in a change of 11%, against a bar of 3.5% and 22% for predicting no change", "least_change_taken_as_resolved": "13%"}, "mean bond length": {"bar": "missed, with an error in a change of 2.7% among films, against a bar of 2% and 22% for predicting no change", "least_change_taken_as_resolved": "4%"}, "mean coordination number": {"bar": "missed, with an error in a change of 13% (15% among films), against a bar of 10% and 69% for predicting no change", "least_change_taken_as_resolved": "17%"}}, "failed": {"Tauc gap, between like materials": "an error in a change of 29%, against a bar of 9% and 24% for predicting no change"}}, "atoms_in_the_cell": {"As": 6, "Ge": 17, "Se": 75}, "density_g_per_cm3": 4.117, "youngs_modulus_gpa": 10.965, "mean_coordination": 2.408, "mean_bond_length_angstrom": 2.381, "formation_energy_ev_per_atom": -0.09, "static_dielectric_constant": 7.67, "refractive_index": 2.468, "tauc_gap_ev": 1.709, "bulk_modulus_gpa": 10.75, "shear_modulus_gpa": 4.122, "electronic_dielectric_constant": 6.06, "hse06_gap_between_levels_at_gamma_ev": 2.097, "failures": [], "structure_from_the_learned_potential": {"cubic_cell_side_angstrom": 14.543, "positions_angstrom": {"As": [[0.21, 0.945, 9.278], [5.919, 1.013, 3.335], [4.986, 4.481, 3.161], [1.36, 2.1, 0.313], [6.089, 7.379, 11.736], [9.931, 9.032, 11.629]], "Ge": [[4.414, 9.725, 4.636], [5.2, 4.31, 6.257], [13.54, 7.971, 6.686], [8.546, 10.99, 9.549], [13.116, 5.255, 4.068], [8.014, 1.115, 11.973], [12.876, 7.918, 12.76], [10.896, 5.758, 6.932], [4.045, 11.353, 12.528], [5.948, 6.274, 0.123], [7.777, 4.051, 12.624], [1.531, 9.157, 12.8], [1.77, 9.675, 5.869], [12.296, 2.75, 8.355], [13.028, 2.947, 1.388], [11.249, 6.04, 1.176], [12.228, 13.324, 4.438]], "Se": [[7.143, 9.47, 6.531], [13.972, 1.698, 7.058], [6.591, 14.227, 8.674], [2.45, 8.74, 3.792], [10.454, 11.827, 3.881], [12.349, 13.417, 6.874], [8.616, 5.394, 7.498], [9.366, 7.23, 2.043], [6.403, 11.38, 12.261], [14.122, 3.173, 3.516], [4.571, 5.799, 12.778], [7.789, 14.058, 2.973], [2.778, 2.936, 9.601], [0.953, 14.514, 2.869], [5.912, 14.02, 14.425], [13.823, 13.369, 9.895], [5.277, 8.061, 6.094], [8.529, 14.468, 9.961], [14.013, 10.077, 5.7], [4.49, 13.735, 3.978], [3.349, 11.422, 5.969], [2.942, 13.166, 9.522], [10.942, 4.701, 4.828], [5.239, 1.404, 1.034], [8.044, 5.954, 11.266], [10.801, 3.731, 1.509], [9.086, 11.883, 7.407], [3.147, 5.139, 8.768], [8.167, 14.431, 14.01], [9.213, 0.365, 4.668], [0.086, 6.112, 5.653], [2.239, 8.188, 7.718], [11.343, 0.933, 3.817], [6.76, 8.338, 13.849], [10.146, 2.086, 7.62], [12.871, 0.608, 0.793], [9.016, 3.618, 8.986], [4.991, 6.71, 2.226], [12.952, 9.878, 14.121], [13.182, 6.832, 2.275], [11.399, 11.365, 7.414], [11.431, 6.144, 13.364], [7.543, 4.536, 0.397], [8.7, 8.63, 9.586], [1.598, 3.321, 11.556], [12.979, 2.01, 10.508], [4.6, 2.039, 6.683], [3.408, 5.064, 4.915], [2.614, 9.035, 0.351], [9.922, 11.476, 11.377], [6.923, 4.502, 4.656], [3.033, 13.416, 11.833], [6.224, 11.498, 9.908], [14.475, 4.003, 14.409], [6.145, 2.538, 11.792], [9.738, 2.736, 12.312], [14.476, 10.889, 12.62], [3.478, 11.22, 0.302], [0.534, 7.053, 12.497], [6.136, 10.621, 3.253], [5.437, 5.377, 8.391], [14.272, 12.572, 3.417], [11.689, 9.939, 3.12], [0.131, 8.104, 8.775], [3.079, 2.623, 13.316], [14.542, 0.48, 13.674], [10.268, 9.284, 1.374], [11.196, 8.083, 6.725], [7.898, 9.451, 4.318], [0.99, 11.951, 9.072], [12.38, 5.089, 8.636], [2.554, 0.45, 4.499], [12.035, 8.446, 10.627], [6.783, 1.188, 6.807], [3.259, 9.531, 11.235]]}}, "structure_relaxed_by_dft": {"cubic_cell_side_angstrom": 14.531, "positions_angstrom": {"As": [[0.047, 0.893, 9.782], [5.883, 0.842, 3.285], [4.88, 4.404, 3.057], [1.432, 2.197, 0.341], [6.101, 7.456, 11.669], [10.01, 9.118, 11.665]], "Ge": [[4.382, 9.617, 4.568], [5.178, 4.219, 6.199], [13.544, 7.914, 6.79], [8.641, 11.104, 9.506], [13.086, 5.262, 4.124], [8.14, 1.183, 11.974], [12.954, 7.945, 12.798], [10.852, 5.745, 7.04], [4.116, 11.444, 12.399], [5.829, 6.294, 0.082], [7.765, 4.12, 12.645], [1.592, 9.233, 12.814], [1.787, 9.573, 5.913], [12.221, 2.678, 8.472], [13.028, 3.024, 1.374], [11.262, 6.092, 1.2], [12.188, 13.303, 4.347]], "Se": [[7.159, 9.435, 6.456], [14.16, 1.762, 7.482], [6.72, 14.258, 8.702], [2.378, 8.593, 3.828], [10.342, 11.843, 3.94], [12.431, 13.44, 6.778], [8.541, 5.331, 7.464], [9.326, 7.28, 1.923], [6.487, 11.246, 12.211], [14.077, 3.167, 3.528], [4.552, 5.846, 12.643], [7.753, 13.866, 3.0], [2.827, 2.844, 9.635], [0.883, 14.455, 2.821], [5.998, 13.928, 14.347], [13.522, 13.309, 10.042], [5.305, 8.001, 6.047], [8.713, 0.07, 9.932], [14.022, 10.032, 5.809], [4.417, 13.549, 3.874], [3.369, 11.336, 5.918], [2.703, 13.171, 9.402], [10.908, 4.74, 4.902], [5.279, 1.308, 0.971], [8.02, 5.987, 11.231], [10.79, 3.792, 1.543], [9.173, 11.909, 7.332], [3.068, 4.954, 8.594], [8.247, 14.388, 13.959], [9.175, 0.424, 4.558], [0.086, 6.056, 5.728], [2.3, 8.071, 7.746], [11.298, 0.916, 3.656], [6.686, 8.368, 13.837], [10.214, 2.026, 7.375], [12.889, 0.709, 0.703], [8.868, 3.371, 8.741], [4.726, 6.636, 2.13], [13.022, 9.866, 14.221], [13.165, 6.888, 2.367], [11.49, 11.38, 7.347], [11.511, 6.165, 13.376], [7.411, 4.559, 0.432], [8.735, 8.732, 9.651], [1.673, 3.535, 11.543], [12.565, 1.897, 10.696], [4.583, 1.952, 6.696], [3.333, 4.885, 4.863], [2.772, 9.172, 0.334], [9.995, 11.553, 11.369], [6.842, 4.447, 4.531], [3.355, 13.599, 11.636], [6.316, 11.605, 9.876], [14.52, 4.121, 14.453], [6.21, 2.526, 11.768], [9.776, 2.878, 12.446], [14.478, 10.936, 12.699], [3.473, 11.402, 0.177], [0.635, 7.099, 12.52], [6.088, 10.51, 3.148], [5.37, 5.336, 8.319], [14.162, 12.492, 3.225], [11.559, 9.912, 3.256], [0.206, 8.011, 8.854], [3.114, 2.799, 13.309], [0.094, 0.615, 13.614], [10.303, 9.324, 1.344], [11.198, 8.075, 6.857], [7.87, 9.385, 4.236], [0.798, 11.861, 9.39], [12.235, 5.028, 8.801], [2.504, 0.295, 4.457], [12.127, 8.542, 10.671], [6.715, 1.015, 6.682], [3.206, 9.671, 11.126]]}}, "run_times": ["melt and quench on a learned NEP in LAMMPS, and an anneal on PET-MAD-S 1.6, 6 runs (97 to 102 atoms): 922 to 1,156 s each on 4 vCPUs (AMD EPYC).", "r²SCAN+rVV10 relaxation in VASP, 6 runs (97 to 102 atoms): 241 to 1,793 s each on 16 vCPUs (AMD EPYC, Intel Xeon).", "r²SCAN response to a field in VASP, 4 runs (97 to 102 atoms): 1,547 to 3,221 s each on 16 vCPUs (AMD EPYC).", "r²SCAN+rVV10 force constants in VASP, 4 runs (97 to 102 atoms): 674 to 777 s each on 16 vCPUs (AMD EPYC).", "r²SCAN+rVV10 elastic constants in VASP, 6 runs (97 to 102 atoms): 1,006 to 2,025 s each on 16 vCPUs (AMD EPYC).", "HSE06 levels in VASP, 4 runs (97 to 102 atoms): 200 to 320 s each on 16 vCPUs (AMD EPYC).", "r²SCAN optical spectrum in VASP, 4 runs (97 to 102 atoms): 684 to 1,839 s each on 16 vCPUs (AMD EPYC)."]}